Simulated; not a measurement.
{"formula": "Ca3GeAs4", "space_group": "Pnma", "property": "orbital make-up of the electronic states", "method": {"name": "r²SCAN+rVV10, with Löwdin's projections of the states", "program": "our DFT code", "known_error": "In our tests on 61 crystals, our DFT code and VASP agreed within 0.05 eV on a centre and 1 point on a share nine times in ten, but another choice of orbitals often changes a share by 10 to 60% of itself, and typically moves a centre by 0.1 eV, or by 0.3 for an early metal's d and 0.7 for a metal's p."}, "notes": ["Our DFT code projects the states on free atoms' orbitals, made orthogonal by Löwdin's method, and our own script averages over energy, so counts and shares are approximate.", "A shell's centre is the mean energy of the middle 80% of its filled states, over all its element's atoms, and its marks are the means around their 10% and 90% points. Its count includes its share of the bonds, so a formally empty shell has one too.", "Energies are from the valence-band top, and states are counted down to −17 eV. A shell may have gaps between its marks, so its centre is a mean and needn't be a level. Weight in a distant band can pull a mark far out, and the centre too.", "The shares of the highest filled and the lowest empty state are means over any states that are degenerate with them. Those within 0.3 eV can differ, since a flatter band nearby can outweigh that state.", "The rest of the states lies in shells that aren't named, such as most elements' outer s, or in no orbital, as between the atoms. Most metals' empty p shells aren't projected on, so their neighbours' counts and shares take in part of that weight.", "The empty d shell of Ca is projected on for the shares, and not for the counts.", "The d shell of Ca is wide enough to take in part of the neighbours' states, so its weight in the filled states can be too high."], "caution": "The crystal's structure or ground state is in some doubt; see the notes after the results.", "values": {"filled_shells": {"Ge 4s": {"electrons_per_atom": 1.3, "centre_eV": -9.67, "lower_mark_eV": -13.0, "upper_mark_eV": -5.1}, "Ge 4p": {"electrons_per_atom": 2.6, "centre_eV": null, "lower_mark_eV": null, "upper_mark_eV": -1.9}, "As 4s": {"electrons_per_atom": 1.7, "centre_eV": -10.41, "lower_mark_eV": -12.8, "upper_mark_eV": -5.3}, "As 4p": {"electrons_per_atom": 4.2, "centre_eV": -2.4, "lower_mark_eV": -5.5, "upper_mark_eV": -0.7}}, "shares_within_0.3_eV_of_the_valence_band_top_percent": {"As 4p": 75, "Ca 3d": 17, "Ge 4p": 3, "As 4s": 1, "Ge 4s": 1, "the rest": 3}, "shares_within_0.3_eV_of_the_conduction_band_bottom_percent": {"As 4p": 39, "Ge 4s": 23, "Ca 3d": 18, "Ge 4p": 6, "As 4s": 4, "the rest": 10}, "shares_of_the_highest_filled_state_percent": {"As 4p": 74, "Ca 3d": 17, "Ge 4p": 4, "As 4s": 2, "the rest": 3}, "shares_of_the_lowest_empty_state_percent": {"As 4p": 43, "Ge 4s": 31, "Ca 3d": 12, "As 4s": 5, "Ge 4p": 2, "the rest": 8}}, "structure": {"cell": {"a": 8.044, "b": 10.264, "c": 9.476}, "sites": [["Ca", "4c", 0.1547, 0.25, 0.0871], ["Ca", "8d", 0.0449, 0.5529, 0.3106], ["Ge", "4c", 0.2632, 0.25, 0.5433], ["As", "4c", 0.0249, 0.25, 0.3875], ["As", "4c", 0.1917, 0.25, 0.7845], ["As", "8d", 0.1379, 0.5383, 0.9573]], "relaxed_in": "r²SCAN+rVV10", "starting_structure": "a calculated one from the Alexandria database"}, "ground_state": {"method": "r²SCAN+rVV10", "program": "our DFT code", "energy_above_hull_meV_per_atom": 110, "magnetic_order": "none"}, "notes_on_the_results": {"notes": ["Part of Ge 4p lies far down, among the s bands, which pull its lower mark down to −10.9 eV, and can pull its centre too, which comes out at −5.17 eV, so neither is given as a value.", "The remaining notes are on the crystal's structure and ground state.", "At its size, the gap in r²SCAN+rVV10 is typically 20 to 40% too narrow, by our tests, and can be under half the real one."]}, "run_times": {"this_property": ["Our DFT code, r²SCAN+rVV10 single point with density of states, 2 runs (32 atoms, 36 k-points, 252-point k-mesh for the density of states): 5.2 to 7.1 min each on 16 vCPUs (Intel Xeon).", "Of these, the runs added for the analysis of the shells (methods run: r²SCAN+rVV10) used 1.9 vCPU-hours.", "Of these, the runs added for the analysis of the band edges (methods run: r²SCAN+rVV10) used 83 vCPU-minutes.", "A calculation may also rest on runs that weren't added for it."]}}